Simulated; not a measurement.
{"formula": "Y2Ta4Ga3N3", "space_group": "C2/c", "property": "orbital make-up of the electronic states", "method": {"name": "r²SCAN, with Löwdin's projections of the states", "program": "our DFT code", "known_error": "In our tests on 61 crystals, our DFT code and VASP agreed within 0.05 eV on a centre and 1 point on a share nine times in ten, but another choice of orbitals often changes a share by 10 to 60% of itself, and typically moves a centre by 0.1 eV, or by 0.3 for an early metal's d and 0.7 for a metal's p."}, "notes": ["Our DFT code projects the states on free atoms' orbitals, made orthogonal by Löwdin's method, and our own script averages over energy, so counts and shares are approximate.", "A shell's centre is the mean energy of the middle 80% of its filled states, over all its element's atoms, and its marks are the means around their 10% and 90% points. Its count includes its share of the bonds, so a formally empty shell has one too.", "What a shell has below the lowest energy that is counted, as in the 2s bands of N, O and F, is left out, so its count can be short.", "Energies are from the Fermi level, and states are counted down to −12 eV, or −17 for Ga 4s. A shell may have gaps between its marks, so its centre is a mean and needn't be a level. Weight in a distant band can pull a mark far out, and the centre too.", "Densities of states are of both spins, and are converged to about 5%, except beside narrow peaks and in dips. Those at the Fermi level are averaged over about 0.1 eV, so beside a steep edge they take in its tail.", "The rest of the states lies in shells that aren't named, such as most elements' outer s, or in no orbital, as between the atoms. Most metals' empty p shells aren't projected on, so their neighbours' counts and shares take in part of that weight.", "The d shell of Y is wide enough to take in part of the neighbours' states, so its weight in the filled states and at the Fermi level can be too high.", "These states are calculated without spin–orbit coupling, which would split Ta 5d."], "structure": {"cell": {"a": 9.589, "b": 5.556, "c": 13.998, "beta": 103.54}, "sites": [["Y", "8f", 0.0406, 0.0802, 0.8843], ["Ta", "8f", 0.1108, 0.412, 0.0803], ["Ta", "8f", 0.2251, 0.4208, 0.4196], ["Ga", "4e", 0, 0.4354, 0.25], ["Ga", "8f", 0.2411, 0.1566, 0.2511], ["N", "4c", 0.25, 0.25, 0], ["N", "8f", 0.0831, 0.2475, 0.5]], "relaxed_in": "r²SCAN", "starting_structure": "a calculated one from the Open Quantum Materials Database"}, "values": {"filled_shells": {"Y 4d": {"electrons_per_atom": 2.0, "centre_eV": -3.02, "lower_mark_eV": -7.1, "upper_mark_eV": -0.3}, "Ta 5d": {"electrons_per_atom": 3.6, "centre_eV": -3.4, "lower_mark_eV": -7.0, "upper_mark_eV": -0.5}, "Ga 4s": {"electrons_per_atom": 1.0, "centre_eV": -7.24, "lower_mark_eV": -9.9, "upper_mark_eV": -3.7}, "Ga 4p": {"electrons_per_atom": 2.3, "centre_eV": -3.46, "lower_mark_eV": -7.8, "upper_mark_eV": -1.2}, "N 2p": {"electrons_per_atom": 4.0, "centre_eV": -6.2, "lower_mark_eV": -7.4, "upper_mark_eV": -4.2}}, "states_at_the_fermi_level_per_eV_per_atom": 0.32, "mean_states_per_eV_per_atom_in_ranges_from_the_fermi_level": {"−1.5 to 0 eV": 0.36, "−0.3 to 0 eV": 0.4, "0 to 0.3 eV": 0.39, "0 to 1.5 eV": 0.47}, "shares_at_the_fermi_level_percent": {"Ta 5d": 58, "Y 4d": 19, "Ga 4p": 10, "N 2p": 6, "Ga 4s": 2, "the rest": 5}, "states_at_the_fermi_level_per_eV_per_atom_of_its_element": {"Y 4d": 0.37, "Ta 5d": 0.56, "Ga 4s": 0.024, "Ga 4p": 0.12, "N 2p": 0.08}}, "ground_state": {"method": "r²SCAN", "program": "our DFT code", "energy_above_hull_meV_per_atom": 118, "magnetic_order": "none"}, "notes_on_the_results": {"notes": ["Within 1.5 eV of the Fermi level the density of states, per eV and atom and averaged over about 0.1 eV, is highest (0.68) at the upper end of that range. Within 1.5 eV of the Fermi level it is lowest (0.21) at −0.85 eV."]}, "run_times": {"this_property": ["Our DFT code, r²SCAN single point with density of states (24 atoms, 8×8×8 k-mesh, 14×14×14 k-mesh for the density of states): 7.7 min on 16 vCPUs (Intel Xeon)."]}}